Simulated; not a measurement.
{"formula": "NiPd2Pt3", "space_group": "C2/c", "property": "electric field gradients and quadrupole couplings", "method": {"name": "r²SCAN", "program": "our DFT code", "known_error": "These runs use our DFT code's usual PAW data, as the ground state did."}, "notes": ["The gradients are for atoms at rest. Vzz is the tensor's principal value of largest size. A coupling is the size of eQVzz/h, for the isotope's tabulated quadrupole moment Q (Stone, IAEA, INDC(NDS)-0833, 2021). A site's number counts its element's sites in the structure's order.", "Spin–orbit coupling is left out, which can move the gradients at and beside Pt. In our tests it moved some heavy elements' by next to nothing, and Bi's in Bi₂Se₃ by over half.", "The gradients are those of the magnetic state, whose order, uneven filling of the orbitals or slight distortion can give a site a gradient or an asymmetry that the structure's symmetry forbids. Where it makes a site's atoms differ, the largest is given. An NQR line leaves out the hyperfine field of that order, which would split it.", "The remaining notes are on the crystal's structure and ground state.", "r²SCAN can give a metal moments that are too large, or that the real one lacks, and can choose the wrong order."], "caution": "Some of these results are doubtful; see the notes after them.", "values": {"sites": {"Ni": {"Vzz_1e21_V_per_m2": -1.89, "asymmetry": 0.33, "isotope": "61Ni", "quadrupole_coupling_size_MHz": 7.39, "highest_NQR_line_MHz": 3.76}, "Pd": {"Vzz_1e21_V_per_m2": 1.43, "asymmetry": 0.89, "isotope": "105Pd", "quadrupole_coupling_size_MHz": 22.9, "highest_NQR_line_MHz": 6.16}, "Pt1": {"Vzz_1e21_V_per_m2": -3.55, "asymmetry": 0.1, "Vzz_axis": "at 30° to its shortest bond (to Pd)"}, "Pt2": {"Vzz_1e21_V_per_m2": 2.8, "asymmetry": 0.52, "Vzz_axis": "at 26° to its shortest bond (to Ni)"}}}, "structure": {"cell": {"a": 13.344, "b": 5.496, "c": 4.777, "beta": 90.03}, "sites": [["Ni", "4e", 0, 0.1289, 0.25], ["Pd", "8f", 0.1628, 0.1211, 0.5786], ["Pt", "4e", 0, 0.6346, 0.25], ["Pt", "8f", 0.164, 0.373, 0.081]], "relaxed_in": "r²SCAN", "starting_structure": "a calculated one from the Alexandria database"}, "ground_state": {"method": "r²SCAN", "program": "our DFT code", "energy_above_hull_meV_per_atom": 44, "magnetic_order": "ferromagnetic"}, "notes_on_the_results": {"notes": ["At Pt2, a coarser mesh of k-points changes the gradient by 5%.", "By Löwdin's projections in our DFT code, Pt1's d orbitals hold 9.01 electrons, and dxy + dx²−y² − (dxz + dyz)/2 − dz² is +0.07, with z along the axis of Vzz; Pt2's d orbitals hold 8.97 electrons, and dxy + dx²−y² − (dxz + dyz)/2 − dz² is +0.01, with z along the axis of Vzz. These counts move charge from anions to cations, so they compare only between sites with like neighbours, and to about 0.03 electron. A positive imbalance makes Vzz more positive, but uneven p orbitals, which aren't counted, often outweigh it.", "The gradient at Pd, Pt1 and Pt2 is what is left of large parts that cancel. In our repeats of gradients over 0.3 × 10²¹ V/m² that passed our other checks, our DFT code's and VASP's sizes differed by over a quarter at 3 of 36 sites of Pd.", "The gradient at Ni is less sure than the known error says. In our repeats of gradients over 0.3 × 10²¹ V/m² that passed our other checks, our DFT code's and VASP's sizes differed by over a quarter at 17 of 48 sites of Ni, against 4% of the sites of most other elements.", "At Ni and Pd, a coarser mesh of k-points may change the gradient by up to a quarter, or by 0.04 × 10²¹ V/m² where it is small.", "We haven't compared a gradient at Pt1 and Pt2 with measurement, so the known error doesn't cover it.", "Where the asymmetry is near 1, Vzz's sign and axis say little."]}, "run_times": {"this_property": ["Our DFT code, r²SCAN single point with electric field gradients (12 atoms, 1,050 k-points, spin-polarised): 3.6 min on 16 vCPUs (Intel Xeon).", "Our DFT code, r²SCAN single point with electric field gradients on a coarser k-mesh as a check (12 atoms, 540 k-points, spin-polarised): 1.8 min on 16 vCPUs (Intel Xeon).", "Our DFT code, r²SCAN single point (12 atoms, 540 k-points, spin-polarised): 1.9 min on 16 vCPUs (AMD EPYC).", "Together these used 2.0 vCPU-hours."]}}